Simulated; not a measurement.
{"formula": "Li4CuZnGa2", "space_group": "P-4m2", "property": "orbital make-up of the electronic states", "method": {"name": "r²SCAN, with Löwdin's projections of the states", "program": "our DFT code", "known_error": "In our tests on 61 crystals, our DFT code and VASP agreed within 0.05 eV on a centre and 1 point on a share nine times in ten, but another choice of orbitals often changes a share by 10 to 60% of itself, and typically moves a centre by 0.1 eV, or by 0.3 for an early metal's d and 0.7 for a metal's p."}, "notes": ["Our DFT code projects the states on free atoms' orbitals, made orthogonal by Löwdin's method, and our own script averages over energy, so counts and shares are approximate.", "A shell's centre is the mean energy of the middle 80% of its filled states, over all its element's atoms, and its marks are the means around their 10% and 90% points. Its count includes its share of the bonds, so a formally empty shell has one too.", "In our tests against measurement (in arXiv:1505.05245 and arXiv:2007.11150), r²SCAN put the d states of Zn and Cd 1.6 to 3.2 eV too high.", "Energies are from the Fermi level, and states are counted down to −12 eV, or −17 for Zn 3d, Ga 4s and Ga 4p. A shell may have gaps between its marks, so its centre is a mean and needn't be a level. Weight in a distant band can pull a mark far out, and the centre too.", "Densities of states are of both spins, and are converged to about 5%, except beside narrow peaks and in dips. Those at the Fermi level are averaged over about 0.1 eV, so beside a steep edge they take in its tail.", "The rest of the states lies in shells that aren't named, such as most elements' outer s, or in no orbital, as between the atoms. Most metals' empty p shells aren't projected on, so their neighbours' counts and shares take in part of that weight."], "structure": {"cell": {"a": 4.26, "c": 6.047}, "sites": [["Li", "1a", 0, 0, 0], ["Li", "1c", 0.5, 0.5, 0.5], ["Li", "2g", 0, 0.5, 0.2422], ["Cu", "1b", 0.5, 0.5, 0], ["Zn", "1d", 0, 0, 0.5], ["Ga", "2g", 0, 0.5, 0.7614]], "relaxed_in": "r²SCAN", "starting_structure": "a calculated one from the Open Quantum Materials Database"}, "values": {"filled_shells": {"Cu 3d": {"electrons_per_atom": 9.7, "centre_eV": -3.04, "lower_mark_eV": -3.5, "upper_mark_eV": -2.4}, "Zn 3d": {"electrons_per_atom": 10.0, "centre_eV": -7.36, "lower_mark_eV": -7.7, "upper_mark_eV": -7.0}, "Ga 4s": {"electrons_per_atom": 1.4, "centre_eV": -6.33, "lower_mark_eV": -8.1, "upper_mark_eV": -2.2}, "Ga 4p": {"electrons_per_atom": 3.2, "centre_eV": -2.13, "lower_mark_eV": -4.8, "upper_mark_eV": -0.4}}, "states_at_the_fermi_level_per_eV_per_atom": 0.26, "mean_states_per_eV_per_atom_in_ranges_from_the_fermi_level": {"−1.5 to 0 eV": 0.34, "−0.3 to 0 eV": 0.28, "0 to 0.3 eV": 0.25, "0 to 1.5 eV": 0.2}, "shares_at_the_fermi_level_percent": {"Ga 4p": 68, "Cu 3d": 5, "Ga 4s": 4, "Zn 3d": 1, "the rest": 23}, "states_at_the_fermi_level_per_eV_per_atom_of_its_element": {"Cu 3d": 0.11, "Zn 3d": 0.012, "Ga 4s": 0.042, "Ga 4p": 0.71}}, "ground_state": {"method": "r²SCAN", "program": "our DFT code", "energy_above_hull_meV_per_atom": 1, "magnetic_order": "none"}, "notes_on_the_results": {"notes": ["Within 1.5 eV of the Fermi level the density of states, per eV and atom and averaged over about 0.1 eV, is highest (0.40) at −1.25 eV. It stays above half of that from −2.23 to +0.72 eV, which reaches beyond those 1.5 eV. Within 1.5 eV of the Fermi level it is lowest (0.11) at the upper end of that range."]}, "run_times": {"this_property": ["Our DFT code, r²SCAN single point with density of states (8 atoms, 384 k-points, 2,816-point k-mesh for the density of states): 17 s on 16 vCPUs (Intel Xeon)."]}}